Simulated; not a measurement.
{"formula": "YPt2Cu3", "space_group": "Imm2", "property": "Bader charges", "method": {"name": "r²SCAN, with Bader's analysis of the density", "program": "our DFT code", "known_error": "In our tests on over 100 crystals, our DFT code's and VASP's mean charges of an element differed by 0.01 e in the median, and by about 0.3 e at most, in perchlorates, where our DFT code's match a calculation with all the electrons."}, "notes": ["A Bader charge is not an oxidation state: in a salt it's usually smaller, and in an alloy it also counts how the atoms share the space.", "Our own script averages the atoms' charges, and gives any maximum of the density on a bond between two like atoms of a non-metal or metalloid to those atoms.", "Electrons between the atoms, as in an electride, count as an atom's unless the density has a maximum there.", "The values leave out spin–orbit coupling."], "values": {"mean_charges_e": {"Y": 1.81, "Pt": -0.98, "Cu": 0.05}, "mean_basin_volumes_Å3": {"Y": 13.8, "Pt": 20.7, "Cu": 13.2}}, "structure": {"cell": {"a": 4.815, "b": 5.457, "c": 7.215}, "sites": [["Y", "2a", 0, 0, 0], ["Pt", "4d", 0, 0.2472, 0.3597], ["Cu", "2b", 0, 0.5, 0.7816], ["Cu", "4c", 0.2498, 0, 0.6092]], "relaxed_in": "r²SCAN", "starting_structure": "a calculated one, made by putting other elements into a structure from the Materials Project or the Crystallography Open Database and relaxing it with the learned potential PET-OMat"}, "ground_state": {"method": "r²SCAN", "program": "our DFT code", "energy_above_hull_meV_per_atom": 21, "magnetic_order": "none"}, "run_times": {"this_property": ["Our DFT code, r²SCAN single point with Bader charges (6 atoms, 10×10×10 k-mesh): 45 s on 4 vCPUs (AMD EPYC)."]}}